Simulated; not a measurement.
{"formula": "AgCuGa2O4", "space_group": "P-6m2", "property": "Raman spectrum", "method": {"name": "harmonic modes at Γ, from force constants, Born charges and Raman tensors by perturbation theory in r²SCAN, with Placzek's formula for a powder's areas at 532 nm and 300 K, off resonance", "program": "The DFT code, with our own scripts for the modes, their symmetries and their areas", "known_error": "In our tests on 40 insulators, half of 110 measured Raman lines were met within 1.4%, and nine in ten within 7%; the line of largest area was the one that is measured strongest in 8 of 10 crystals (whose spectra we took from memory), and no efficiency was set against a measured one."}, "notes": ["Strongest means of largest area. Widths aren't calculated, and a narrow line may stand taller.", "Only a few kinds of bond are examined in naming a mode's motion, so it may also stretch others.", "The remaining notes are on the crystal's structure and ground state.", "r²SCAN binds monovalent Cu in oxides too weakly against divalent Cu and the metal, by about 0.1 eV for each Cu atom in our test against measurement. So it makes Cu₂O unstable against CuO and Cu, though the real one is stable.", "r²SCAN puts Cu's and Ag's filled d levels too high, so such a compound's gap is typically 0.8 to 1.5 eV too narrow, and can close."], "caution": "Some of these results are doubtful; see the notes after them.", "structure": {"cell": {"a": 2.976, "c": 11.924}, "sites": [["Ag", "1a", 0, 0, 0], ["Cu", "1d", "1/3", "2/3", 0.5], ["Ga", "2i", "2/3", "1/3", 0.2605], ["O", "2g", 0, 0, 0.1763], ["O", "2h", "1/3", "2/3", 0.3449]], "relaxed_in": "r²SCAN", "starting_structure": "a calculated one from the Open Quantum Materials Database"}, "values": {"lines_allowed_by_symmetry": 10, "strongest_line_cm-1": 666, "strongest_line_percent_of_area": 82, "strongest_line_efficiency_1e-9_per_cm_per_sr": 550, "total_efficiency_1e-9_per_cm_per_sr": 670, "lines": [{"frequency_cm-1": 44, "symmetry": "E″", "area_percent_of_strongest": null, "kinetic_energy_and_motion": "Ga 71%, O 29%"}, {"frequency_cm-1": 66, "symmetry": "E′", "area_percent_of_strongest": "<1", "kinetic_energy_and_motion": "Ag 70%"}, {"frequency_cm-1": 122, "symmetry": "E′", "area_percent_of_strongest": "<1", "kinetic_energy_and_motion": "Cu 68%, Ga 26%"}, {"frequency_cm-1": 220, "symmetry": "A1′", "area_percent_of_strongest": 4, "kinetic_energy_and_motion": "Ga 85%, O 15%"}, {"frequency_cm-1": 361, "symmetry": "E″", "area_percent_of_strongest": "<1", "kinetic_energy_and_motion": "O 72%, Ga 28%"}, {"frequency_cm-1": 365, "symmetry": "E″", "area_percent_of_strongest": "<1", "kinetic_energy_and_motion": "O 99%"}, {"frequency_cm-1": 372, "symmetry": "E′", "area_percent_of_strongest": "<1", "kinetic_energy_and_motion": "O 81%, Ga 19%"}, {"frequency_cm-1": 387, "symmetry": "E′", "area_percent_of_strongest": "<1", "kinetic_energy_and_motion": "O 92%"}, {"frequency_cm-1": 666, "symmetry": "A1′", "area_percent_of_strongest": 100, "kinetic_energy_and_motion": "O 89%"}, {"frequency_cm-1": 718, "symmetry": "A1′", "area_percent_of_strongest": 17, "kinetic_energy_and_motion": "O 95%; stretches Cu–O"}], "optical_modes_by_where_symmetry_allows_them": {"Raman": "3A1′ + 3E″", "infrared": "4A2″", "Raman and infrared": "4E′"}, "mean_electronic_permittivity": 5.55}, "ground_state": {"method": "r²SCAN", "program": "dft", "energy_above_hull_meV_per_atom": 31, "magnetic_order": "none"}, "notes_on_the_results": {"notes": ["Its lines under 50 cm⁻¹ aren't counted among the strongest, in the shares or in the efficiencies. They lie close to the laser's own line, and their areas go nearly as the inverse square of an unsure frequency. As calculated, and in percent of the strongest line above 50 cm⁻¹, the area is 5 at 44 cm⁻¹.", "In the vibration at 666 cm⁻¹, with the largest move of an atom taken as 0.1 Å, the first-order changes of length include −0.01 to +0.06 Å for Ga–O (1.99 Å long) and −0.10 Å for Ag–O (2.10 Å long).", "For the three strongest lines above 50 cm⁻¹, the sites with at least 15% of the kinetic energy are: O1 (89%) in the A1′ line at 666 cm⁻¹; O2 (93%) in the A1′ line at 718 cm⁻¹; Ga (85%) in the A1′ line at 220 cm⁻¹. An element's sites are numbered in the structure's order.", "With a least direct gap of only 1.47 eV in r²SCAN, the Raman strengths are rough, and in our test a gap of 1.2 eV gave ZnO the wrong strongest line. They grow fast as a gap narrows, so any error in the gap shows in them, and a laser of 2.33 eV that is near the real gap, or above it, gives other strengths, by resonance.", "Polar modes are given at their transverse frequencies, with only the Raman area that is scattered within about 15 cm⁻¹ of those. Their longitudinal and oblique waves scatter at other frequencies, up to 758 cm⁻¹, and are left out of the lines, the total and the shares.", "A separate calculation of its harmonic spectrum, by frozen waves, found no imaginary mode at its own wavevectors."]}, "run_times": {"this_property": ["r²SCAN DFPT Γ-point phonons, permittivity and Born charges with their ground state (8 atoms, 363 k-points, further k-points of its own for the field's response): 34 s on 16 vCPUs (AMD EPYC).", "r²SCAN DFPT Raman tensors and χ⁽²⁾ with their ground state (8 atoms, 128 k-points, 363-point k-mesh for the density and further k-points of its own for the field's response): 66 s on 16 vCPUs (AMD EPYC).", "Together these used 27 vCPU-minutes."]}}